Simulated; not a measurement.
{"formula": "CrPd5Cu4", "space_group": "P4/mmm", "property": "Bader charges", "method": {"name": "r²SCAN, with Bader's analysis of the density", "program": "our DFT code", "known_error": "In our tests on over 100 crystals, our DFT code's and VASP's mean charges of an element differed by 0.01 e in the median, and by about 0.3 e at most, in perchlorates, where our DFT code's match a calculation with all the electrons."}, "notes": ["Sites are numbered by element in the order of the structure's list, and are given only where an element's atoms differ by 0.05 e or more.", "A Bader charge is not an oxidation state: in a salt it's usually smaller, and in an alloy it also counts how the atoms share the space.", "Our own script averages the atoms' charges, and gives any maximum of the density on a bond between two like atoms of a non-metal or metalloid to those atoms.", "Electrons between the atoms, as in an electride, count as an atom's unless the density has a maximum there.", "The remaining notes are on the crystal's structure and ground state.", "r²SCAN puts the magnetic metals Cr, Fe and Co too low in energy beside many of their compounds, so one that has been made can seem unstable, most of all where that element is among its competing phases.", "r²SCAN can give a metal moments that are too large, or that the real one lacks, and can choose the wrong order."], "caution": "The crystal's structure or ground state is in some doubt; see the notes after the results.", "values": {"mean_charges_e": {"Cr": 0.91, "Pd": -0.38, "Cu": 0.24}, "charges_of_unlike_sites_e": {"Pd1": -0.26, "Pd2": -0.54, "Pd3": -0.27}, "mean_basin_volumes_Å3": {"Cr": 10.9, "Pd": 16.1, "Cu": 10.9}}, "structure": {"cell": {"a": 2.983, "c": 15.196}, "sites": [["Cr", "1a", 0, 0, 0], ["Pd", "1d", 0.5, 0.5, 0.5], ["Pd", "2h", 0.5, 0.5, 0.1076], ["Pd", "2h", 0.5, 0.5, 0.3042], ["Cu", "2g", 0, 0, 0.2076], ["Cu", "2g", 0, 0, 0.4023]], "relaxed_in": "r²SCAN", "starting_structure": "a calculated one from the Alexandria database"}, "ground_state": {"method": "r²SCAN", "program": "our DFT code", "energy_above_hull_meV_per_atom": 1, "magnetic_order": "antiferromagnetic"}, "notes_on_the_results": {"notes": ["The remaining notes are on the crystal's structure and ground state.", "The crystal's relaxation moved far from the starting structure."]}, "run_times": {"this_property": ["Our DFT code, r²SCAN single point with Bader charges (20 atoms, 324 k-points, spin-polarised): 29 s on 16 vCPUs (AMD EPYC)."]}}